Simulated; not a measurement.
{"title": "PH₂* → PH* + H*, at a threefold atom at the trench's edge and the dimer atom that it bears (Ga–PH₂ and As–H) on GaAs(001)-β2(2×4)", "sort": "decomposition of an adsorbed fragment", "process": "epitaxy on GaAs from the vapour, or its doping, pretreatment or contamination", "equation": "PH₂* → PH* + H*", "surface": "GaAs(001)-β2(2×4): two As dimers on top and one in a trench. It is clean but for the reacting site. The site is a threefold atom at the trench's edge and the dimer atom that it bears (Ga and As), of which the first bears PH₂ and the second H. In the equation, * marks a group on the surface.", "series": [{"series": "decomposition of an adsorbed fragment, as the reaction changes (crystal: GaAs; face: (001)-β2(2×4); cover of the other sites: none; site: a threefold atom at the trench's edge and the dimer atom that it bears; other atom's group: H)", "what_changes": "the reaction", "here": "PH₂* → PH* + H*, at a threefold atom at the trench's edge and the dimer atom that it bears (Ga–PH₂ and As–H)"}], "method": {"slab": "The slab has 7 atomic layers, and was built at the bulk's r²SCAN+rVV10 lattice constants. Its lowest two layers are held, as is the underside's ending of H on three dangling bonds in four. The top's reconstruction and cover were chosen, and weren't tested against others. For this record DFT relaxed all but the 56 held atoms of the slab's 128 (Ga₄₄As₅₆PH₂₇), in a periodic cell of 15.97 by 15.97 Å at 90° (2.55 nm²) that is 22.5 Å high.", "dft": "Plane-wave PAW DFT in our DFT code, with a cutoff of 510 eV (around which the plane waves fade out), the single k-point (0.25, 0.25), Gaussian smearing of 0.02 eV and a dipole correction. Structures were converged on r²SCAN+rVV10's own forces, to 0.03 eV/Å unless a doubt says otherwise, by our optimiser, in which a learned potential only chooses the next point. Each energy is then a single point with a search for lower electronic states, magnetic ones included. The values in HSE06-D3(BJ), rev-vdW-DF2, RPBE and ωB97M-V are such single points on r²SCAN+rVV10's structures, and not those methods' own minima or saddles. RPBE has no dispersion term, so can put a state that dispersion binds, as it does a large adsorbed molecule, far too high.", "search": "Paths were searched with the potential PET-MAD (PET-MAD-S 1.6, learned from r²SCAN without spin), with D3(BJ) added. From 6 choices of reacting atoms it relaxed 101 poses with the bonds half made, tried to climb from 9 of them to saddles, and drove the bonds from 10 other starts, and found 15 paths, repeats included. The choices were of these sorts: the group's H moves to a surface As atom that is three or more bonds from its site, and its P atom bonds to a surface Ga atom that is two bonds from its site; the group's H moves to a surface Ga atom that is two bonds from its site, and its P atom bonds to a surface Ga atom that is two bonds from its site. 3 of the lowest paths were then tried in DFT. The record gives one that runs downhill from the gas if there is one, and otherwise the lowest, preferring those without side reactions. Each saddle has a negative curvature in DFT, and was followed down on both sides. A lower path, or another reaction altogether, may exist.", "zero_point_terms": "They are harmonic, from the vibrations of 12 atoms at and around the reacting bonds, with all the others held. Each is for r²SCAN+rVV10's own states, and needn't suit a method whose value is between others.", "warnings": "The optimiser's points go through the program's interface for dynamics, which can warn of a trajectory's energy whenever the search jumps to an unrelated structure. A real change of electronic state at a given structure shows against its single point, and is then listed as a doubt."}, "known_errors": ["This sort of step missed our check against measurements. Against a barrier that we estimated from the measured lifetime of SiH₃ on Si(001) and an assumed prefactor, with zero-point terms added and the lowest of our mechanisms, r²SCAN+rVV10 was 0.34 eV too low (36% of its size). On the same structures the error was 0.34 eV (37%) in HSE06-D3(BJ), 0.53 eV (56%) in rev-vdW-DF2, 0.40 eV (43%) in RPBE.", "In 94 random steps of this kind, a second search with two to four times the tries found a path more than 0.1 eV lower, or one with no barrier, in 6, where barriers averaged 1.0 eV. Six slower ones hadn't ended, and neither search can find a mechanism that wasn't among its routes.", "On our structures, mostly of non-metals, VASP's single points repeated 133 of r²SCAN+rVV10's barriers to 0.008 eV on average (1% of their mean size), and 159 reaction energies to 0.012 eV (1%). A finer k-mesh moved such values by under 0.01 eV on average (under 1%), and by 0.17 eV at most.", "Energies are electronic ones, extrapolated to no smearing, with no zero-point, thermal or entropy terms and no spin–orbit coupling. They hold for this slab and coverage, and the slab's size wasn't varied for this case."], "reacting_bonds": {"site_and_mechanism": "the group's H moves to a surface As atom that is three or more bonds from its site, and its P atom bonds to a surface Ga atom that is two bonds from its site", "bonds_to_form": ["H127–As32", "P126–Ga17"], "bonds_to_break": ["P126–H127"]}, "outcome": "One saddle was found on the path.", "values": [{"quantity": "barrier", "definition": "The energy of the saddle less that of the surface before the step.", "eV": {"r²SCAN+rVV10": 0.99, "HSE06-D3(BJ)": 1.0, "rev-vdW-DF2": 1.0, "RPBE": 1.08, "ωB97M-V": 1.35}, "agreement": "The slab's 4 methods with dispersion span 0.36 eV, or 36% of r²SCAN+rVV10's value.", "zero_point_term_to_add_eV": {"r²SCAN+rVV10": -0.08}}, {"quantity": "reverse barrier", "definition": "The energy of the saddle less that of the path's end.", "eV": {"r²SCAN+rVV10": 0.19, "HSE06-D3(BJ)": 0.21, "rev-vdW-DF2": 0.16, "RPBE": 0.19, "ωB97M-V": 0.46}, "agreement": "The slab's 4 methods with dispersion span 0.30 eV, or 158% of r²SCAN+rVV10's value.", "zero_point_term_to_add_eV": {"r²SCAN+rVV10": -0.08}}, {"quantity": "reaction energy", "definition": "The energy of the path's end less that of the surface before the step. It's negative where the step releases energy. The product is the minimum in which this path ends, and may not be the lowest.", "eV": {"r²SCAN+rVV10": 0.81, "HSE06-D3(BJ)": 0.79, "rev-vdW-DF2": 0.84, "RPBE": 0.89, "ωB97M-V": 0.89}, "agreement": "The slab's 4 methods with dispersion agree on the sign, and span 0.10 eV, or 12% of r²SCAN+rVV10's value. RPBE, without dispersion, has the same sign as r²SCAN+rVV10.", "zero_point_term_to_add_eV": {"r²SCAN+rVV10": 0.0}}, {"quantity": "reaction energy to the lowest product found", "definition": "The same equation's energy, to the lowest product of a separate search over sites and conformers, which a learned potential proposed and DFT relaxed. No path to that product was calculated. This case's series take this value. Its route or site, before it relaxed: the form of a like step's lowest product. In it As6 is bonded to P126, As4 and Ga16; Ga14 is bonded to H128, As31, As27 and As4; Ga17 is bonded to P126, As31 and As35; P126 is bonded to H127, Ga17 and As6; H128 is bonded to Ga14.", "eV": {"r²SCAN+rVV10": 0.54, "HSE06-D3(BJ)": 0.6, "rev-vdW-DF2": 0.55, "RPBE": 0.55, "ωB97M-V": 0.6}, "agreement": "The slab's 4 methods with dispersion agree on the sign, and span 0.06 eV, or 11% of r²SCAN+rVV10's value. RPBE, without dispersion, has the same sign as r²SCAN+rVV10."}], "rate_constants": {"about": "log₁₀ of rates in s⁻¹ over one saddle at one site, by harmonic transition-state theory. Each takes its method's energies, and r²SCAN+rVV10's quantum vibrations of the atoms that the zero-point terms cover, with those under 50 cm⁻¹ raised to that. The spread is that of the methods with dispersion. It isn't the whole error, since tunnelling, other paths, anharmonic motion and the other atoms' entropy are left out. None is given where a barrier is too low for the theory, or from a molecule that the method binds by under 3kT. They haven't been checked against measurements, and aren't rates of growth or etching.", "tables": [{"of": "From the surface before the step over the saddle.", "rates": [{"celsius": 400, "log10_per_second": {"r²SCAN+rVV10": 4.7, "HSE06-D3(BJ)": 4.6, "rev-vdW-DF2": 4.7, "RPBE": 4.0, "ωB97M-V": 2.1}, "spread_in_decades": 2.6}, {"celsius": 550, "log10_per_second": {"r²SCAN+rVV10": 6.0, "HSE06-D3(BJ)": 5.9, "rev-vdW-DF2": 5.9, "RPBE": 5.4, "ωB97M-V": 3.8}, "spread_in_decades": 2.2}, {"celsius": 700, "log10_per_second": {"r²SCAN+rVV10": 6.9, "HSE06-D3(BJ)": 6.8, "rev-vdW-DF2": 6.8, "RPBE": 6.4, "ωB97M-V": 5.0}, "spread_in_decades": 1.9}]}, {"of": "Backwards from the path's end over the saddle.", "rates": [{"celsius": 400, "log10_per_second": {"r²SCAN+rVV10": 11.8, "HSE06-D3(BJ)": 11.6, "rev-vdW-DF2": 11.9, "RPBE": 11.8, "ωB97M-V": 9.7}, "spread_in_decades": 2.2}, {"celsius": 550, "log10_per_second": {"r²SCAN+rVV10": 12.0, "HSE06-D3(BJ)": 11.8, "rev-vdW-DF2": 12.1, "RPBE": 11.9, "ωB97M-V": 10.3}, "spread_in_decades": 1.8}, {"celsius": 700, "log10_per_second": {"r²SCAN+rVV10": 12.1, "HSE06-D3(BJ)": 12.0, "rev-vdW-DF2": 12.2, "RPBE": 12.1, "ωB97M-V": 10.7}, "spread_in_decades": 1.5}]}]}, "notes": ["Where two minima follow each other on the path, the saddle between them wasn't located. They can differ in conformation or in bonding."], "states": {"about": "All of these are r²SCAN+rVV10's, unless a key names another method. An atom's number is its place in the cell, and a bonded neighbour is any atom within about 1.3 times the sum of the covalent radii, which at a saddle can be a mere contact. Energies count from the surface before the step, with any arriving gas far away. An imaginary wavenumber is from DFT's curvature along a direction that the optimiser's model gave, so its size is a lower limit. Stiff vibrations are the harmonic ones above 1300 cm⁻¹, of the atoms around the reacting bonds alone. Bader's charges are left out where their basins were doubtful, and on a slab with covalent bonds between like atoms, where their signs can mislead. Löwdin's are on another scale, and are too positive by the electrons that their orbitals miss, as their mean shows. A slab's gap and edges are those of the whole thin slab at its k-points, surface states and underside included, so they aren't the material's own. Those points omit Γ, so they can overstate even the slab's gap, and serve only to compare states. The dipole is the whole cell's, and is positive where its positive end is on top.", "in_order": [{"state": "the surface before the step", "is": "a minimum", "energy_eV": 0.0, "lengths_Å": {"H127–As32": 4.21, "P126–Ga17": 4.81, "P126–H127": 1.42}, "stiff_vibrations_per_cm": [2359, 2367], "bonded_neighbours_Å": {"Ga17": "As6 2.40, As31 2.40, As35 2.44", "As32": "Ga48 2.46, Ga45 2.46, As36 2.54", "P126": "H128 1.42, H127 1.42, Ga14 2.33", "H127": "P126 1.42"}, "loewdin_charges_e": {"Ga17": 0.23, "As32": -0.07, "P126": -0.04, "H127": 0.04, "mean of all atoms": 0.03}, "gap_eV": {"r²SCAN+rVV10": 1.55, "HSE06-D3(BJ)": 1.99}, "band_edges_from_the_vacuum_eV": {"r²SCAN+rVV10": {"highest_filled": -5.2, "lowest_empty": -3.64}, "HSE06-D3(BJ)": {"highest_filled": -5.41, "lowest_empty": -3.42}}, "dipole_e_Å": -0.63}, {"state": "the path's start", "is": "a minimum", "energy_eV": 0.0, "lengths_Å": {"H127–As32": 3.54, "P126–Ga17": 4.61, "P126–H127": 1.42}}, {"state": "intermediate 1", "is": "a minimum", "energy_eV": 0.34, "lengths_Å": {"H127–As32": 2.7, "P126–Ga17": 2.6, "P126–H127": 1.41}}, {"state": "the saddle", "is": "a saddle", "energy_eV": 0.99, "lengths_Å": {"H127–As32": 1.66, "P126–Ga17": 2.47, "P126–H127": 1.95}, "angles_deg": {"P126–H127–As32": 147, "H127–P126–Ga17": 108}, "imaginary_wavenumber_per_cm": 512, "stiff_vibrations_per_cm": [2352], "bonded_neighbours_Å": {"Ga17": "As31 2.44, As6 2.46, As35 2.62, P126 2.47", "As32": "H127 1.66, Ga48 2.47, Ga45 2.49, As36 2.50", "P126": "H128 1.42, Ga14 2.41, Ga17 2.47", "H127": "As32 1.66"}, "loewdin_charges_e": {"Ga17": 0.12, "As32": 0.06, "P126": -0.07, "H127": 0.06, "mean of all atoms": 0.03}, "gap_eV": {"r²SCAN+rVV10": 1.56, "HSE06-D3(BJ)": 2.0}, "dipole_e_Å": -0.69}, {"state": "the path's end", "is": "a minimum", "energy_eV": 0.81, "lengths_Å": {"H127–As32": 1.51, "P126–Ga17": 2.45, "P126–H127": 2.85}, "stiff_vibrations_per_cm": [2190, 2351], "bonded_neighbours_Å": {"Ga17": "As31 2.44, As6 2.47, As35 2.67, P126 2.45", "As32": "H127 1.51, Ga45 2.48, Ga48 2.49, As36 2.49", "P126": "H128 1.42, Ga14 2.40, Ga17 2.45", "H127": "As32 1.51"}, "loewdin_charges_e": {"Ga17": 0.13, "As32": 0.17, "P126": -0.17, "H127": 0.06, "mean of all atoms": 0.03}, "gap_eV": {"r²SCAN+rVV10": 1.59, "HSE06-D3(BJ)": 2.03}, "dipole_e_Å": -0.8}]}, "structures": {"about": "Positions in Å of the reacting groups and the atoms that hold them, with the vacuum along +z. The slab is periodic in its plane, so two bonded atoms may be printed a cell apart. The minima and saddles are r²SCAN+rVV10's.", "the path's start": "As6 8.04 9.29 15.59; Ga14 10.17 6.13 14.09; Ga17 9.52 9.84 13.79; As31 10.14 7.95 12.44; As32 14.07 8.72 12.82; As35 10.09 11.98 12.77; As36 14.03 11.26 12.81; Ga45 15.77 8.09 11.16; Ga48 12.30 8.07 11.24; P126 11.99 6.35 15.52; H127 12.91 5.86 14.55; H128 11.80 5.06 16.10", "the saddle": "As6 8.01 9.28 15.62; Ga14 10.16 6.38 14.03; Ga17 9.96 9.55 14.14; As31 9.96 8.01 12.25; As32 14.00 8.79 12.57; As35 10.14 11.85 12.90; As36 14.03 11.29 12.81; Ga45 15.90 8.04 11.13; Ga48 12.12 8.07 11.14; P126 11.67 7.99 14.99; H127 13.32 8.31 14.00; H128 11.60 7.92 16.41", "the path's end": "As6 7.96 9.27 15.64; Ga14 10.15 6.39 14.11; Ga17 9.97 9.50 14.23; As31 9.91 8.00 12.30; As32 14.02 8.84 12.43; As35 10.13 11.82 12.93; As36 14.04 11.30 12.81; Ga45 15.94 8.06 11.08; Ga48 12.02 8.04 11.17; P126 11.62 7.95 15.18; H127 14.10 8.34 13.85; H128 11.07 7.87 16.50"}, "run_times": ["relaxations with the learned potential PET-MAD and D3(BJ) (128 atoms): 29 s on 8 vCPUs (Intel Xeon).", "search for the step's paths with the learned potential PET-MAD and D3(BJ) (128 atoms): 2,163 s on 16 vCPUs (AMD EPYC).", "r²SCAN+rVV10 relaxation in our DFT code, with the learned potential PET-MAD choosing the steps, 4 runs (128 atoms): 138 to 312 s each on 16 vCPUs (AMD EPYC, Intel Xeon).", "r²SCAN+rVV10 single point in our DFT code, with a search for lower electronic states, 8 runs (128 atoms): 197 to 390 s each on 16 vCPUs (AMD EPYC, Intel Xeon, Intel Xeon 6975P-C).", "r²SCAN+rVV10 search for saddles and their ends in our DFT code, with the learned potential PET-MAD choosing the steps (128 atoms): 1,816 s on 16 vCPUs (AMD EPYC).", "search for the lowest product with the learned potential PET-MAD and D3(BJ) (128 atoms): 391 s on 16 vCPUs (AMD EPYC).", "rev-vdW-DF2 single point in our DFT code, with a search for lower electronic states, 2 runs (128 atoms): 129 to 214 s each on 16 vCPUs (AMD EPYC, Intel Xeon 6975P-C).", "RPBE single point in our DFT code, with a search for lower electronic states, 2 runs (128 atoms): 126 to 165 s each on 16 vCPUs (AMD EPYC, Intel Xeon).", "HSE06-D3(BJ) single point in our DFT code, with a search for lower electronic states (128 atoms): 37 s on one H100.", "ωB97M-V single point in our DFT code, with a search for lower electronic states (128 atoms): 95 s on one H100.", "HSE06-D3(BJ) single point in our DFT code, with a search for lower electronic states (128 atoms): 2,763 s on 16 vCPUs (Intel Xeon).", "a run of our DFT code that needed more memory, 2 runs (128 atoms): 1,082 to 2,480 s each on 16 vCPUs (AMD EPYC, Intel Xeon).", "ωB97M-V single point in our DFT code, with a search for lower electronic states (128 atoms): 2,819 s on 32 vCPUs (AMD EPYC).", "rev-vdW-DF2 single points on 2 structures in our DFT code, with a search for lower electronic states (128 atoms): 518 s on 16 vCPUs (Intel Xeon).", "RPBE single points on 2 structures in our DFT code, with a search for lower electronic states (128 atoms): 595 s on 16 vCPUs (AMD EPYC 9755).", "HSE06-D3(BJ) single points on 2 structures in our DFT code, with a search for lower electronic states (128 atoms): 4,069 s on 16 vCPUs (AMD EPYC).", "ωB97M-V single points on 2 structures in our DFT code, with a search for lower electronic states (128 atoms): 10,791 s on 32 vCPUs (AMD EPYC 9755).", "r²SCAN+rVV10 force constants by finite differences in our DFT code, 3 runs (128 atoms): 1,629 to 3,764 s each on 16 vCPUs (AMD EPYC, AMD EPYC 9755)."]}